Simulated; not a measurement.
{"compound": "Si2Br6", "formula": "Br6Si2", "g_per_mol": 535.6, "smiles": "Br[Si](Br)(Br)[Si](Br)(Br)Br", "crystal": "The start is a measured structure (at 173 K, Berger et al., 2014, doi:10.1107/S2053229614022992; COD 2019711). As it's used here, it's in C2/m and is made of molecules, with 1 Br6Si2 in a primitive cell.", "method": "Plane-wave PAW DFT in VASP 6.6.1, at 520 eV, without spin–orbit coupling. rev-vdW-DF2 relaxed the crystal, with its cell and in its starting symmetry unless a mode at Γ proved clearly unstable, and the free molecule. r²SCAN-D4, r²SCAN+rVV10 and, in all but the dearest crystals, PBE0-D4 are single points on those structures. The compound is taken to stay this crystal and to evaporate whole: melting, other crystal forms, the loss of a ligand and decomposition weren't calculated, so a value doesn't show that it can be sublimed. Each molecule is in a cube that keeps it over 9 Å from its images, with a dipole correction. The crystal's k-mesh is 3×3×2 for its energies, in a primitive cell of 6.6×6.6×7.5 Å. PBE0's exact exchange is cut off at 7 Å in both phases. No larger or smaller molecule was tried in the vapour. Every method shares rev-vdW-DF2's harmonic vibrations. The crystal has no thermal expansion or disorder, which overstates the entropy of sublimation and the pressure. The gas is ideal, with one conformer and any mirror image. Above its melting point the real pressure is the liquid's, which is lower. The vibrations come from finite differences, of 0.015 Å in the gas and 0.015 Å in the crystal, in a cell of 96 atoms at one k-point, with Phonopy and no dipole–dipole correction. Imaginary modes count as real, and none as under 8 cm⁻¹. By our own approximation, each group that can turn has a weak further spring, so that its entropy tends to a free rotor's and doesn't grow without limit.", "known_errors": ["In a check against measurements, rev-vdW-DF2 met our marks for enthalpies and temperatures, but missed our mark for changes between like compounds. They're mostly halides, carbonyls, cyclopentadienyls and β-diketonates, with no amide or alkoxide. Some vibrations, single points and gases' shapes were redone after its first scores.", "On 69 measured crystals the enthalpy's mean error was 13% in rev-vdW-DF2, 13% in r²SCAN-D4, 19% in r²SCAN+rVV10 and 11% in PBE0-D4, with biases of +8%, +3%, +17% and +3%. Part of that is the measurements', as two of one compound differ by 13% on average, in the 39 that have several. In rev-vdW-DF2 the change between 92 like pairs was off by 14 kJ/mol (81% of its mean size), with the right sign in 40 of the 53 changes of 10 kJ/mol or more.", "On 29, the kelvins at which a measured pressure is reached were off by 8%, 12%, 8% and 12%, in that order of methods, and the pressures by a mean 1.0, 1.6, 1.0 and 1.7 powers of ten. For the 16 metal-organics, hypothetical packings included, log10 of the calculated pressure over the measured one averaged +1.2, +1.9, +0.1 and +2.4, and 9 M(acac)3's entropies of sublimation were 12 to 20% too high, which r²SCAN+rVV10's high enthalpies offset.", "Hypothetical packings were off by 24% in 25 enthalpies and 15% in 6 temperatures, in rev-vdW-DF2. The worst temperature, ZrBr4's, was off by -44%.", "A second DFT program, our DFT code, repeated 44 early crystals' static energies on the same structures. It differed by a mean 1.5% in r²SCAN+rVV10, but was always lower in rev-vdW-DF2: by 4 to 7% for compounds with carbon, and by up to 18% for halides.", "In small crystals, 680 eV (six tested) or finer grids (five) moved the static energies by 0.6% at most. Another 3 Å on the least vacuum and the mesh's least repeat (eleven) moved them by up to 0.3%, or 2% in SbI3. A larger cell for the vibrations moved six crystals' entropies by up to 1.6%, and their lowest optical modes by up to 7%, but in 39 whose first cell had forces of over 0.04 eV/Å it moved the entropy by up to 6%, and in 17 of those a low mode by 10 to 58%. ", "For a random 30 early molecules of over 35 atoms, a longer search of the gas's shapes, from another seed, gained at most 0.6 kJ/mol (0.3% of the static energy). "], "spin": {"net_unpaired_electrons": "0", "about": "No other spin of the crystal's own molecule was calculated."}, "sublimation": [{"change": "Si2Br6, crystal → Si2Br6, gas", "static_energy_kJ_per_mol": {"rev-vdW-DF2": 88.2, "r²SCAN-D4": 73.2, "r²SCAN+rVV10": 82.7, "PBE0-D4": 94.8, "range": "21.6 kJ/mol, 25% of their mean size"}, "enthalpy_at_298_K_kJ_per_mol": {"rev-vdW-DF2": 83.2, "r²SCAN-D4": 68.3, "r²SCAN+rVV10": 77.7, "PBE0-D4": 89.8, "range": "21.5 kJ/mol, 27% of their mean size"}, "entropy_at_298_K_and_1_bar_J_per_mol_K": 186, "zero_point_change_kJ_per_mol": -1.3}], "vapour_pressure_over_the_crystal": {"°C": [25, 75, 125], "log10_Pa": {"rev-vdW-DF2": [0.1, 2.2, 3.7], "r²SCAN-D4": [2.7, 4.4, 5.7], "r²SCAN+rVV10": [1.1, 3.0, 4.5], "PBE0-D4": [-1.0, 1.2, 2.9], "range": [3.7, 3.2, 2.8]}, "K_at_which_it_is_133_Pa_(1_Torr)": {"rev-vdW-DF2": 346, "r²SCAN-D4": 284, "r²SCAN+rVV10": 323, "PBE0-D4": 374, "range": "90 K, 27% of their mean size"}}, "parts_of_the_first_static_energy_kJ_per_mol": {"parting_the_rigid_molecules_in_rev-vdW-DF2": 88.6, "their_relaxing_in_the_gas_in_rev-vdW-DF2": -0.4, "the_D4_term_of_r²SCAN-D4": 49.3, "the_D4_term_of_PBE0-D4": 104.8}, "in_rev-vdW-DF2": {"mean_bonds_Å": {"measured": {"Si–Br": 2.184, "Si–Si": 2.314}, "relaxed_crystal": {"Si–Br": 2.223, "Si–Si": 2.337}, "gas": {"Si–Br": 2.22, "Si–Si": 2.344}}, "crystal": {"density_g_per_cm3": 3.319, "short_contacts_between_molecules_Å": {"Br···Si": 4.17, "Br···Br": 3.89}, "lowest_optical_modes_at_Γ_cm-1": "21 26 41 42 50 51 74 76 84 102 104 129", "space_group": "C2/m", "hall_symbol": "-C 2y", "cell_Å_and_degrees": [6.604, 11.425, 7.469, 90.0, 107.986, 90.0], "fractional_sites": "Br 0.7457 0.0000 0.2515; Br 0.2595 0.1600 0.2304; Si 0.4509 0.0000 0.3357"}, "gas": {"Si2Br6": {"search": "The learned potential OrbMol-v2 relaxed 16 shaken starts, with any groups turned, and no other isomer tried. DFT relaxed the shape that it has in the crystal's start, and the potential's lowest. They ended within 0.3 kJ/mol.", "dipole_D": 0.0, "symmetry_within_0.3_Å": {"symmetry_number": 6}, "lowest_modes_cm-1": "16 38 38 70 70 73 100 100 127 127 153 207", "structure_Å": "Br -2.142 -1.778 -0.489; Br -1.830 0.892 1.961; Br 0.484 -1.913 2.023; Br 2.142 1.778 0.489; Br -0.484 1.913 -2.023; Br 1.830 -0.892 -1.961; Si -0.720 -0.578 0.722; Si 0.720 0.578 -0.722"}}}, "run_times": ["r²SCAN single point on a molecule, to choose its spin, in VASP (8 atoms): 31 s on 16 vCPUs (AMD EPYC).", "rev-vdW-DF2 relaxation of a crystal and its cell in VASP (8 atoms): 53 s on 16 vCPUs (AMD EPYC).", "rev-vdW-DF2 force constants of a crystal by finite differences in VASP (96 atoms): 3,126 s on 16 vCPUs (AMD EPYC).", "phonons and free energies from the force constants, in Phonopy (8 atoms): 3 s on 4 vCPUs (AMD EPYC).", "single points on a crystal, up to r²SCAN+rVV10, in VASP (8 atoms): 77 s on 16 vCPUs (AMD EPYC).", "single points on a crystal, up to PBE0, in VASP (8 atoms): 263 s on 16 vCPUs (AMD EPYC).", "rev-vdW-DF2 single point on a molecule in its crystal's shape, in VASP (8 atoms): 66 s on 16 vCPUs (AMD EPYC).", "a search of a molecule's shapes, with the learned potential OrbMol-v2 (8 atoms): 13 s on 8 vCPUs (AMD EPYC).", "rev-vdW-DF2 relaxation of a molecule in VASP, 2 runs (8 atoms): 156 to 183 s each on 16 vCPUs (AMD EPYC).", "rev-vdW-DF2 force constants of a molecule by finite differences in VASP (8 atoms): 436 s on 16 vCPUs (AMD EPYC).", "single points on a molecule, up to r²SCAN+rVV10, in VASP (8 atoms): 233 s on 16 vCPUs (AMD EPYC).", "single points on a molecule, up to PBE0, in VASP (8 atoms): 168 s on 16 vCPUs (AMD EPYC)."]}